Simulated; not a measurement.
{"formula": "Ca4ZrTi3Si4O20", "space_group": "P-1", "property": "relaxed structure and formation energy", "method": {"name": "r²SCAN", "program": "dft", "known_error": "On oxides and halides in our tests, it missed measured formation enthalpies by 0.07 eV per atom and volumes by 1% on average. Its competing phases and elements may have used any of our builds. Put on one zero, their energies agreed within 0.13 meV per atom in nine of ten, but about one magnetic run in fifty ended in another state."}, "notes": ["A learned potential took the relaxation's first steps, and DFT finished it. No distortion of lower symmetry was looked for, except any that an order of spins or orbitals brings, so the crystal may be unstable against one.", "The hull is built from a list of measured and predicted phases of these elements, in the same method. Most of those were relaxed by a learned potential and then loosely by DFT, which in a few left the potential's cell as it was.", "In our tests the cohesive energies of 22 transition metals missed by 0.4 eV per atom on average, and a compound carries its elements' errors in proportion.", "A label such as Ca1 counts that element's sites, in the structure's order.", "In a wide-gap oxide of Ti, V, Nb, Ta, Mo or W, the gap in r²SCAN is typically 0 to 15% below the measured edge of absorption, by our tests."], "caution": "Some of these results are doubtful; see the notes after them.", "structure": {"cell": {"a": 6.609, "b": 7.12, "c": 8.766, "alpha": 89.46, "beta": 89.23, "gamma": 66.4}, "sites": [["Ca", "2i", 0.0056, 0.2735, 0.6652], ["Ca", "2i", 0.495, 0.2607, 0.1722], ["Zr", "1a", 0, 0, 0], ["Ti", "1c", 0, 0.5, 0], ["Ti", "1f", 0.5, 0, 0.5], ["Ti", "1h", 0.5, 0.5, 0.5], ["Si", "2i", 0, 0.7507, 0.6779], ["Si", "2i", 0.4946, 0.2544, 0.8166], ["O", "2i", -0.0014, 0.7376, 0.0817], ["O", "2i", 0.1067, 0.372, 0.2097], ["O", "2i", 0.1057, 0.8802, 0.7779], ["O", "2i", 0.1839, 0.5814, 0.5669], ["O", "2i", 0.1852, 0.0987, 0.4392], ["O", "2i", 0.311, 0.4192, 0.9297], ["O", "2i", 0.3302, 0.901, 0.0636], ["O", "2i", 0.4007, 0.1194, 0.7102], ["O", "2i", 0.3978, 0.6167, 0.29], ["O", "2i", 0.4947, 0.7504, 0.5685]], "relaxed_in": "r²SCAN", "before_relaxation": {"source": "a calculated one from the Materials Project", "space_group": "P-1", "cell": {"a": 6.693, "b": 7.21, "c": 8.859, "alpha": 89.97, "beta": 89.68, "gamma": 66.18}, "sites": [["Ca", "2i", 0, 0.2549, 0.6657], ["Ca", "2i", 0.4916, 0.2549, 0.1734], ["Zr", "1a", 0, 0, 0], ["Ti", "1c", 0, 0.5, 0], ["Ti", "1f", 0.5, 0, 0.5], ["Ti", "1h", 0.5, 0.5, 0.5], ["Si", "2i", 0.0009, 0.7489, 0.6778], ["Si", "2i", 0.4919, 0.2535, 0.8166], ["O", "2i", 0.001, 0.7374, 0.0816], ["O", "2i", 0.1021, 0.376, 0.2121], ["O", "2i", 0.1079, 0.8776, 0.7786], ["O", "2i", 0.1848, 0.5889, 0.5619], ["O", "2i", 0.1861, 0.0942, 0.4363], ["O", "2i", 0.3111, 0.4136, 0.9337], ["O", "2i", 0.3297, 0.905, 0.0665], ["O", "2i", 0.3963, 0.12, 0.7093], ["O", "2i", 0.4032, 0.6166, 0.289], ["O", "2i", 0.4995, 0.7499, 0.5678]]}}, "values": {"formation_energy_eV_per_atom": -3.345, "energy_above_hull_meV_per_atom": 10, "cohesive_energy_eV_per_atom": 6.58, "band_gap_eV": 3.45, "density_g_per_cm3": 3.64, "volume_Å3_per_atom": 11.81, "magnetic_order": "none", "dimensions_of_bonding": 3, "is_polar": false, "nearest_neighbours_Å": {"Si–O": 1.63, "Ti–O": 1.84, "Zr–O": 2.0, "Ca–O": 2.22}, "neighbours": {"Ca1": "8 O at 2.22 to 2.99 Å [2 more O at 3.49 to 3.52 Å]", "Ca2": "8 O (7 at 2.27 to 2.71 and 1 at 3.15 Å) and 1 Si at 3.12 Å [1 more O at 3.31 Å]", "Zr": "6 O (2 at 2.00, 2 at 2.09 and 2 at 2.13 Å) [ZrO₆ octahedron, angles 86 to 94°]", "Ti1, Ti2 and Ti3": "6 O at 1.84 to 2.05 Å [TiO₆ octahedron, uneven bonds, angles 86 to 94°]", "Si1 and Si2": "4 O at 1.63 to 1.65 Å [SiO₄ tetrahedron, angles 103 to 115°]", "O1": "1 Ti at 1.84 Å, 1 Zr at 2.00 Å and 1 Ca at 2.22 Å", "O2, O8 and O9": "1 Si at 1.64 to 1.65 Å, 1 Ti at 2.02 to 2.05 Å (Si–O–Ti 126 to 130°) and 2 Ca at 2.38 to 2.71 Å", "O3": "1 Si at 1.63 Å, 1 Zr at 2.13 Å (Si–O–Zr 126°) and 2 Ca at 2.46 and 2.78 Å", "O4 and O6": "1 Si at 1.64 Å, 1 Ti at 1.99 to 2.01 Å (Si–O–Ti 139 to 140°) and 2 Ca (1 at 2.40 to 2.49 and 1 at 2.99 to 3.15 Å)", "O5": "1 Si at 1.63 Å, 1 Ti at 1.99 Å (Si–O–Ti 144°) and 1 Ca at 2.38 Å", "O7": "1 Si at 1.63 Å, 1 Zr at 2.09 Å (Si–O–Zr 141°) and 1 Ca at 2.42 Å", "O10": "2 Ti at 1.87 and 1.88 Å (143° apart) and 1 Ca at 2.27 Å"}, "shortest_distances_of_other_pairs_Å": {"Ca–Si": 3.02, "Ti–Si": 3.27, "Zr–Si": 3.35, "Ca–Ti": 3.35, "Ca–Zr": 3.44, "Zr–Ti": 3.56, "Ti–Ti": 3.56, "Ca–Ca": 3.89, "Si–Si": 3.93}, "lowest_mixture_of_other_formulas": [{"formula": "CaTiSiO5", "space_group": "P2_1/c", "share_of_atoms": 0.75, "formation_energy_eV_per_atom": -3.323, "structure_is_from": "the Materials Project"}, {"formula": "CaSiO3", "space_group": "P-1", "share_of_atoms": 0.156, "formation_energy_eV_per_atom": -3.277, "structure_is_from": "the Materials Project"}, {"formula": "ZrO2", "space_group": "P2_1/c", "share_of_atoms": 0.094, "formation_energy_eV_per_atom": -3.742, "structure_is_from": "the Materials Project"}], "energy_above_that_mixture_meV_per_atom": 10}, "notes_on_the_results": {"notes": ["Through its 8 O, each Ca shares edges with 3 Ca, 1 Zr, 3 Ti and 2 Si, and corners with 1 Ti and 3 Si. Through its 6 O, Zr shares edges with 4 Ca, and corners with 2 Ti and 4 Si. Through its 6 O, Ti1 shares edges with 4 Ca, and corners with 2 Ca, 2 Zr and 4 Si. Through its 6 O, Ti2 shares edges with 4 Ca, and corners with 2 Ti (Ti–O–Ti 143°) and 4 Si. Through its 6 O, Ti3 shares edges with 4 Ca, and corners with 2 Ca, 2 Ti (Ti–O–Ti 143°) and 4 Si. Through its 4 O, each Si shares edges with 2 Ca, and corners with 3 Ca, 1 Zr and 3 Ti.", "The formation energy is relative to fcc Ca, ω-Zr (lower in r²SCAN than its usual form), ω-Ti (lower in r²SCAN than its usual form), diamond Si and O₂ molecules.", "Another structure of this formula, one from the Materials Project in space group P-1 too, lies 3 meV per atom below the crystal, which counts as a tie, and has nearly the same volume.", "No moments survive from a start with parallel spins.", "Whether the band gap is direct is left open, since the calculated cell is nearly 2 copies of a smaller one, whose bands it folds together."]}, "run_times": {"relaxation_and_ground_state": ["The learned potential PET-MAD, first guess at the structure, which DFT may not use (32 atoms): 16 s on 4 vCPUs (AMD EPYC).", "r²SCAN single point, 2 runs (32 atoms): 12 s (24 k-points, spin-polarised) and 24 s (120 k-points) on 16 vCPUs (AMD EPYC).", "r²SCAN relaxation (32 atoms, 24 k-points, 5 steps): 14 s on 16 vCPUs (AMD EPYC).", "r²SCAN single point with band energies, 3 runs (32 atoms, 24 k-points): from 13 s (bands at 15 k-points) to 32 s (bands at 131 k-points) on 16 vCPUs (AMD EPYC), summing to 62 s.", "Together these used 31 vCPU-minutes."]}}